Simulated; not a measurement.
{"formula": "Ba3Zn", "space_group": "Cmcm", "property": "magnetic ground state among collinear orders", "method": {"name": "r²SCAN+rVV10", "program": "dft", "known_error": "On metals with no moment on V to Ni or in an f shell in our tests, it told rightly whether a magnet has a net moment or is an antiferromagnet in 4 of 7, gave moments to 7 of 18 that have no magnetic order, and made weak magnets' moments several times too large. Its competing phases and elements may have used any of our builds. Put on one zero, their energies agreed within 0.13 meV per atom in nine of ten, but about one magnetic run in fifty ended in another state."}, "notes": ["The moments are spins alone, and a site's is that within a sphere whose radius is about 0.4 of its atom's shortest bond.", "A label such as Ba1 counts that element's sites, in the structure's order.", "The polarisation is averaged over about 0.1 eV.", "r²SCAN+rVV10 can give a metal moments that are too large, or that the real one lacks, and can choose the wrong order."], "caution": "Some of these results are doubtful; see the notes after them.", "structure": {"cell": {"a": 4.661, "b": 14.726, "c": 11.202}, "sites": [["Ba", "4c", 0, 0.0733, 0.25], ["Ba", "8f", 0, 0.3565, 0.0678], ["Zn", "4c", 0, 0.7483, 0.25]], "relaxed_in": "r²SCAN+rVV10", "starting_structure": "a calculated one from the Alexandria database"}, "values": {"magnetic_order": "ferromagnetic", "kind_of_order_is_decided_in_this_method": true, "net_moment_μB_per_formula_unit": 0.73, "magnetisation_T": 0.045, "site_moments_μB": {"Ba1": 0.12, "Ba2": 0.06, "Zn": -0.22}, "spin_polarisation_at_fermi_level_percent": 23, "list_of_orders": [{"order": "parallel spins", "energy_meV_per_magnetic_atom": 0}, {"order": "parallel spins (0.1 μB on Zn)", "energy_meV_per_magnetic_atom": 5.3}, {"order": "spins opposed in half of the Zn–Zn pairs at 7.72 Å", "energy_meV_per_magnetic_atom": 40}, {"order": "spins opposed in all of the Zn–Zn pairs at 7.72 Å", "energy_meV_per_magnetic_atom": 60}]}, "ground_state": {"method": "r²SCAN+rVV10", "program": "dft", "energy_above_hull_meV_per_atom": 39}, "notes_on_the_results": {"notes": ["By their coarse meshes of k-points, the list's energies can be several meV off.", "Another structure of this formula, one from Alexandria in space group P4/mmm, lies 23 meV per atom below the crystal.", "This is the lowest state found from nine collinear starts. The list's distances and energies, per Zn, are from rougher runs with fewer k-points, on the structure relaxed from parallel spins. With the two compared states relaxed and with the full k-points, the best other state of short period (spins opposed in all of the pairs at 7.72 Å) lies 54 meV per Zn higher. An order that turns over less often, as with two layers up and two down, or unevenly, as with one spin in four, lies closer to parallel spins, at +40 meV per Zn in the rougher runs, but isn't counted as the best other state. The list leaves out the state without moments, which lies at +134."]}}